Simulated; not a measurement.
{"material": "amorphous Hf₀.₉Si₀.₁O₂ on Si₃Ge", "family": "amorphous insulators on silicon, germanium and other cubic channels", "design": {"channel": "Si3Ge", "host": "Hf", "guest": "Si", "share": 0.1, "nitrogen": 0}, "what": "one periodic stack of amorphous Hf₀.₉Si₀.₁O₂ and Si₃Ge(001), with two interfaces", "formula": "Hf34Ge24O92Si68", "method": "A stack is periodic, with two abrupt interfaces on Si₃Ge(001), and has no native oxide, interlayer, hydrogen or fixed charge. The insulator has just enough extra anions to take the electrons of the faces' cut bonds. The channel is an unstrained, ordered cell of eight atoms, and not a random alloy. The insulator was melted and quenched between the faces by the learned potential PET-MAD, with every mass set to 25 u, under restraints that keep the channel whole, its back bonds free of anions, the anions apart and the film unpolarised. Then r²SCAN relaxed it for up to about eight steps at one k-point, with the channel's inner planes held, and lined up the two sides by the potentials at their atoms. The insulator's edges are medians over 6 cells of the glass alone, which PET-MAD quenched and r²SCAN relaxed. They are from PBE0 with 1/ε∞ of exact exchange, in one snapshot of PET-MAD's zero-point and 300 K vibrations. The channel's edges are HSE06's at r²SCAN's lattice, with the valence edge raised as spin–orbit coupling raises r²SCAN's. The code is our DFT code, but for the channel's lattice and spin–orbit shift and the glass's ε∞, which are VASP's.", "check_against_measurements": {"summary": "This method failed its check, against internal photoemission from one group on 12 channels and photoemission from seven groups on silicon. Between channels, a change in the insulator's conduction edge over the channel's valence edge was 0.68 eV off (root mean square), where 0.5 was allowed and predicting no change gives 0.70. A change of insulator was 0.69 eV off for electrons, against 0.64, and 0.87 for holes, against 0.92. Without silica, both were about twice as far off as predicting no change. Against internal photoemission, the conduction edges of insulators other than silica lay 0.5 eV too low on silicon, on average, and 0.5 eV too high on germanium. Barriers for holes were 0.7 eV too high on average, and Al₂O₃'s and HfO₂'s on silicon 0.9 to 2.3 eV too high. Nine of the alloy channels weren't compared, SiGe among them. The channel's gap, which the barrier for electrons subtracts, is unchecked, as are the density, the permittivity and the bonds.", "properties": {}}, "caveats": ["The potential feels no long-range field, and it sets where the ions near the interface end up, and so the interface's dipole. Melting eight pairs again in r²SCAN moved their mean barriers by up to 0.7 eV, and the standard errors leave that out.", "A stack has a gap if r²SCAN gives it over 0.3 eV at its one k-point. The others are averaged in, and the mean is unsound if they are the majority.", "By our own rule, a cell is partly crystallised if its cations' strongest Bragg peak is over half a perfect crystal's. Glassy ones have 0.15 to 0.4 of it, and some lie between.", "The hybrid's gaps of these glasses can miss those of real films by about 2 eV either way. Silica's is 9.9 eV against a measured 8.9 (Afanas'ev and Stesmans, 2000)."], "against_photoemission": "This very pair wasn't compared. In the check's Hf₀.₉Si₀.₁O₂ on Si, the insulator's conduction edge over the channel's valence edge is 0.25 eV below one group's measured value, and the barrier for holes is 0.63 eV above one group's measured value. This design may miss by another amount.", "this_stack": {"electron_barrier_ev": 1.815, "hole_barrier_ev": 3.749, "r2scan_gap_at_one_k_point_ev": 1.016}, "mean_of_all_stacks": {"electron_barrier_ev": 2.022, "hole_barrier_ev": 3.543, "percent_with_a_gap": 90.0}, "partly_crystallised": false, "strongest_bragg_peak_of_the_cations": 0.218, "mean_atom_of_the_channel_faces": {"bonds_to_insulator_anions": 2.0, "bonds_to_insulator_cations": 0.0, "bonds_along_the_face": 0.0, "share_with_under_four_bonds": 0.0}, "largest_force_left_ev_angstrom": 0.215, "quench_ps": 13.8, "structure_from_learned_potential": {"lattice_angstrom": [[10.99, 0.0, 0.0], [0.0, 10.99, 0.0], [0.0, 0.0, 30.556]], "sites_fractional": [["Si", 0.9869, 0.9772, 0.4558], ["Si", 0.2862, 0.2882, 0.4548], ["Si", 0.0306, 0.5206, 0.4537], ["Si", 0.2404, 0.7217, 0.4537], ["Si", 0.5288, 0.019, 0.4439], ["Si", 0.7337, 0.2216, 0.4559], ["Si", 0.4954, 0.484, 0.443], ["Si", 0.7719, 0.7778, 0.4556], ["Ge", 0.1315, 0.3761, 0.4077], ["Si", 0.3792, 0.1346, 0.4077], ["Ge", 0.1279, 0.8685, 0.41], ["Si", 0.3782, 0.6256, 0.4039], ["Ge", 0.6324, 0.361, 0.4049], ["Si", 0.8855, 0.126, 0.4104], ["Ge", 0.6344, 0.8706, 0.4036], ["Si", 0.8805, 0.6293, 0.4112], ["Si", 0.0025, 0.2504, 0.3625], ["Ge", 0.2506, 0.0025, 0.3631], ["Si", 0.0003, 0.749, 0.3618], ["Ge", 0.2515, 0.5019, 0.3589], ["Si", 0.4999, 0.2483, 0.3588], ["Ge", 0.7584, 0.0062, 0.3603], ["Si", 0.5016, 0.7507, 0.3598], ["Ge", 0.7558, 0.503, 0.3627], ["Si", 0.1236, 0.1264, 0.3147], ["Si", 0.3764, 0.3736, 0.3147], ["Si", 0.1236, 0.6264, 0.3147], ["Si", 0.3764, 0.8736, 0.3147], ["Si", 0.6236, 0.1264, 0.3147], ["Si", 0.8764, 0.3736, 0.3147], ["Si", 0.6236, 0.6264, 0.3147], ["Si", 0.8764, 0.8736, 0.3147], ["Si", 0.9986, 0.0014, 0.2707], ["Si", 0.2514, 0.2486, 0.2707], ["Si", 0.9986, 0.5014, 0.2707], ["Si", 0.2514, 0.7486, 0.2707], ["Si", 0.4986, 0.0014, 0.2707], ["Si", 0.7514, 0.2486, 0.2707], ["Si", 0.4986, 0.5014, 0.2707], ["Si", 0.7514, 0.7486, 0.2707], ["Ge", 0.1236, 0.3736, 0.2258], ["Si", 0.3764, 0.1264, 0.2258], ["Ge", 0.1236, 0.8736, 0.2258], ["Si", 0.3764, 0.6264, 0.2258], ["Ge", 0.6236, 0.3736, 0.2258], ["Si", 0.8764, 0.1264, 0.2258], ["Ge", 0.6236, 0.8736, 0.2258], ["Si", 0.8764, 0.6264, 0.2258], ["Si", 0.9986, 0.2486, 0.1798], ["Ge", 0.2514, 0.0014, 0.1798], ["Si", 0.9986, 0.7486, 0.1798], ["Ge", 0.2514, 0.5014, 0.1798], ["Si", 0.4986, 0.2486, 0.1798], ["Ge", 0.7514, 0.0014, 0.1798], ["Si", 0.4986, 0.7486, 0.1798], ["Ge", 0.7514, 0.5014, 0.1798], ["Si", 0.1236, 0.1264, 0.1349], ["Si", 0.3764, 0.3736, 0.1349], ["Si", 0.1236, 0.6264, 0.1349], ["Si", 0.3764, 0.8736, 0.1349], ["Si", 0.6236, 0.1264, 0.1349], ["Si", 0.8764, 0.3736, 0.1349], ["Si", 0.6236, 0.6264, 0.1349], ["Si", 0.8764, 0.8736, 0.1349], ["Si", 0.9984, 0.0, 0.0926], ["Si", 0.2521, 0.249, 0.0881], ["Si", 0.002, 0.4989, 0.0879], ["Si", 0.2531, 0.7459, 0.092], ["Si", 0.4991, 0.9999, 0.09], ["Si", 0.7467, 0.2542, 0.0929], ["Si", 0.5019, 0.4983, 0.0899], ["Si", 0.7539, 0.7455, 0.0874], ["Ge", 0.1181, 0.3613, 0.04], ["Si", 0.385, 0.1307, 0.0433], ["Ge", 0.1212, 0.8704, 0.0501], ["Si", 0.3744, 0.6194, 0.0467], ["Ge", 0.6306, 0.3768, 0.0438], ["Si", 0.8718, 0.1283, 0.0524], ["Ge", 0.6152, 0.8651, 0.0437], ["Si", 0.8897, 0.6307, 0.04], ["Si", 0.9679, 0.2418, 0.999], ["Ge", 0.2599, 0.9833, 0.0045], ["Si", 0.0366, 0.7421, 0.9962], ["Ge", 0.2342, 0.5145, 0.9967], ["Si", 0.5301, 0.2352, 0.9982], ["Ge", 0.7352, 0.0194, 0.0058], ["Si", 0.4639, 0.7603, 0.9997], ["Ge", 0.7849, 0.4787, 0.9953], ["O", 0.5111, 0.3896, 0.6825], ["O", 0.1358, 0.6403, 0.981], ["O", 0.4051, 0.2565, 0.5818], ["O", 0.5241, 0.6901, 0.8232], ["Hf", 0.3341, 0.0215, 0.8996], ["O", 0.7621, 0.2542, 0.507], ["O", 0.8756, 0.7523, 0.7858], ["O", 0.2028, 0.7877, 0.7034], ["O", 0.7418, 0.5828, 0.5751], ["O", 0.3151, 0.7768, 0.7864], ["O", 0.4792, 0.9916, 0.9343], ["O", 0.8544, 0.1376, 0.6705], ["Hf", 0.5098, 0.1772, 0.7969], ["O", 0.2769, 0.3094, 0.6758], ["Hf", 0.3852, 0.0992, 0.6101], ["O", 0.0426, 0.9363, 0.6028], ["Hf", 0.6075, 0.6179, 0.5359], ["Si", 0.165, 0.3913, 0.6944], ["O", 0.0669, 0.232, 0.5656], ["Hf", 0.2259, 0.3486, 0.8033], ["O", 0.7578, 0.5319, 0.9404], ["Hf", 0.0114, 0.9934, 0.9227], ["O", 0.6373, 0.8219, 0.886], ["O", 0.9916, 0.7021, 0.6622], ["Hf", 0.4829, 0.5156, 0.8054], ["O", 0.2073, 0.01, 0.9489], ["O", 0.3795, 0.933, 0.6583], ["O", 0.5228, 0.7613, 0.5663], ["O", 0.6782, 0.2494, 0.6265], ["O", 0.718, 0.6421, 0.7304], ["O", 0.4479, 0.6045, 0.7312], ["O", 0.0691, 0.6785, 0.8471], ["O", 0.842, 0.0629, 0.5872], ["O", 0.3073, 0.5208, 0.7915], ["O", 0.7171, 0.1347, 0.8814], ["O", 0.3538, 0.1911, 0.8931], ["O", 0.8763, 0.8814, 0.4662], ["Hf", 0.1469, 0.5367, 0.8861], ["Si", 0.8526, 0.5083, 0.9], ["O", 0.6316, 0.1344, 0.982], ["O", 0.6326, 0.977, 0.6692], ["Hf", 0.6033, 0.8468, 0.6203], ["O", 0.6838, 0.8811, 0.8046], ["O", 0.0527, 0.9571, 0.6863], ["Hf", 0.0252, 0.816, 0.7307], ["O", 0.5003, 0.6997, 0.9535], ["O", 0.6032, 0.6873, 0.6513], ["O", 0.8783, 0.3482, 0.9811], ["O", 0.1384, 0.6185, 0.4677], ["Hf", 0.7936, 0.7935, 0.8489], ["Si", 0.733, 0.3649, 0.766], ["O", 0.2092, 0.5342, 0.6842], ["O", 0.2399, 0.3881, 0.8692], ["O", 0.5133, 0.9852, 0.5854], ["O", 0.9807, 0.5608, 0.5959], ["O", 0.0746, 0.4528, 0.8264], ["Hf", 0.0618, 0.0649, 0.8183], ["Hf", 0.9003, 0.9682, 0.644], ["Hf", 0.4693, 0.9879, 0.7126], ["Hf", 0.0289, 0.4059, 0.5595], ["Hf", 0.8385, 0.2195, 0.8487], ["Hf", 0.7672, 0.2111, 0.5708], ["O", 0.2742, 0.4744, 0.9415], ["O", 0.9005, 0.9086, 0.8749], ["O", 0.7856, 0.8271, 0.619], ["Hf", 0.4039, 0.8778, 0.5358], ["O", 0.9196, 0.1465, 0.7952], ["O", 0.4788, 0.3148, 0.9583], ["O", 0.1983, 0.1722, 0.8087], ["Hf", 0.7275, 0.809, 0.745], ["O", 0.2436, 0.2693, 0.5051], ["O", 0.4696, 0.5056, 0.5531], ["O", 0.6314, 0.115, 0.4611], ["O", 0.5858, 0.5484, 0.4764], ["O", 0.0809, 0.6452, 0.7564], ["Hf", 0.8309, 0.6401, 0.626], ["Hf", 0.9618, 0.5755, 0.801], ["Hf", 0.5928, 0.5522, 0.6968], ["O", 0.3529, 0.8538, 0.992], ["O", 0.7085, 0.7422, 0.5007], ["Hf", 0.4664, 0.6982, 0.8897], ["O", 0.22, 0.7549, 0.6105], ["O", 0.0065, 0.8339, 0.9566], ["O", 0.3029, 0.7688, 0.4988], ["O", 0.6902, 0.2612, 0.8016], ["O", 0.9909, 0.4547, 0.4995], ["O", 0.5417, 0.8429, 0.74], ["Hf", 0.3959, 0.3635, 0.9022], ["O", 0.7526, 0.3049, 0.7168], ["O", 0.8326, 0.6115, 0.8596], ["O", 0.1962, 0.4687, 0.5792], ["O", 0.4797, 0.9572, 0.4884], ["O", 0.2804, 0.6701, 0.8819], ["O", 0.8341, 0.3807, 0.8757], ["O", 0.9997, 0.1343, 0.9652], ["O", 0.4431, 0.3328, 0.828], ["Si", 0.4118, 0.2909, 0.6967], ["O", 0.379, 0.8619, 0.8629], ["Hf", 0.1935, 0.9043, 0.6481], ["O", 0.5193, 0.0427, 0.8421], ["Hf", 0.1105, 0.0624, 0.5608], ["O", 0.2883, 0.0073, 0.5551], ["O", 0.0465, 0.0213, 0.5017], ["Hf", 0.3412, 0.3885, 0.5472], ["O", 0.612, 0.4519, 0.7632], ["O", 0.4615, 0.1605, 0.6729], ["O", 0.3983, 0.27, 0.7491], ["O", 0.8759, 0.3407, 0.5936], ["O", 0.4019, 0.0182, 0.7718], ["Hf", 0.4906, 0.879, 0.8073], ["Hf", 0.6433, 0.997, 0.9102], ["O", 0.0876, 0.8984, 0.7867], ["Hf", 0.2728, 0.6495, 0.7407], ["O", 0.1429, 0.3727, 0.745], ["Hf", 0.6731, 0.1552, 0.6826], ["O", 0.9911, 0.521, 0.9172], ["O", 0.598, 0.1107, 0.741], ["O", 0.8514, 0.4414, 0.779], ["O", 0.9895, 0.1336, 0.876], ["O", 0.8538, 0.8785, 0.7069], ["O", 0.392, 0.3965, 0.4701], ["O", 0.7789, 0.4974, 0.6633], ["O", 0.486, 0.5176, 0.876], ["O", 0.1547, 0.9563, 0.8707], ["Hf", 0.1295, 0.6161, 0.6304], ["O", 0.7847, 0.9727, 0.9528], ["Hf", 0.2009, 0.7998, 0.8371], ["Hf", 0.8645, 0.3375, 0.6602], ["O", 0.212, 0.0822, 0.6262], ["O", 0.0395, 0.3742, 0.6667]]}, "structure_after_r2scan": {"lattice_angstrom": [[10.99, 0.0, 0.0], [0.0, 10.99, 0.0], [0.0, 0.0, 30.556]], "sites_fractional": [["Si", 0.9767, 0.977, 0.4548], ["Si", 0.2767, 0.2946, 0.4524], ["Si", 0.0232, 0.5258, 0.451], ["Si", 0.2351, 0.7229, 0.4517], ["Si", 0.5193, 0.0262, 0.4439], ["Si", 0.7285, 0.2226, 0.4538], ["Si", 0.4932, 0.4833, 0.4428], ["Si", 0.7609, 0.7806, 0.4532], ["Ge", 0.1237, 0.3794, 0.4061], ["Si", 0.373, 0.1399, 0.4071], ["Ge", 0.1229, 0.8711, 0.41], ["Si", 0.3789, 0.6285, 0.4045], ["Ge", 0.6287, 0.3623, 0.4039], ["Si", 0.8809, 0.1271, 0.4101], ["Ge", 0.6245, 0.8766, 0.4035], ["Si", 0.8735, 0.6333, 0.4104], ["Si", 0.9998, 0.249, 0.3614], ["Ge", 0.2493, 0.0025, 0.3626], ["Si", 0.9983, 0.7494, 0.3612], ["Ge", 0.2524, 0.5033, 0.3588], ["Si", 0.4986, 0.2478, 0.358], ["Ge", 0.756, 0.0061, 0.3599], ["Si", 0.5001, 0.7509, 0.359], ["Ge", 0.7546, 0.503, 0.3617], ["Si", 0.1236, 0.1264, 0.3147], ["Si", 0.3764, 0.3736, 0.3147], ["Si", 0.1236, 0.6264, 0.3147], ["Si", 0.3764, 0.8736, 0.3147], ["Si", 0.6236, 0.1264, 0.3147], ["Si", 0.8764, 0.3736, 0.3147], ["Si", 0.6236, 0.6264, 0.3147], ["Si", 0.8764, 0.8736, 0.3147], ["Si", 0.9986, 0.0014, 0.2707], ["Si", 0.2514, 0.2486, 0.2707], ["Si", 0.9986, 0.5014, 0.2707], ["Si", 0.2514, 0.7486, 0.2707], ["Si", 0.4986, 0.0014, 0.2707], ["Si", 0.7514, 0.2486, 0.2707], ["Si", 0.4986, 0.5014, 0.2707], ["Si", 0.7514, 0.7486, 0.2707], ["Ge", 0.1236, 0.3736, 0.2258], ["Si", 0.3764, 0.1264, 0.2258], ["Ge", 0.1236, 0.8736, 0.2258], ["Si", 0.3764, 0.6264, 0.2258], ["Ge", 0.6236, 0.3736, 0.2258], ["Si", 0.8764, 0.1264, 0.2258], ["Ge", 0.6236, 0.8736, 0.2258], ["Si", 0.8764, 0.6264, 0.2258], ["Si", 0.9986, 0.2486, 0.1798], ["Ge", 0.2514, 0.0014, 0.1798], ["Si", 0.9986, 0.7486, 0.1798], ["Ge", 0.2514, 0.5014, 0.1798], ["Si", 0.4986, 0.2486, 0.1798], ["Ge", 0.7514, 0.0014, 0.1798], ["Si", 0.4986, 0.7486, 0.1798], ["Ge", 0.7514, 0.5014, 0.1798], ["Si", 0.1236, 0.1264, 0.1349], ["Si", 0.3764, 0.3736, 0.1349], ["Si", 0.1236, 0.6264, 0.1349], ["Si", 0.3764, 0.8736, 0.1349], ["Si", 0.6236, 0.1264, 0.1349], ["Si", 0.8764, 0.3736, 0.1349], ["Si", 0.6236, 0.6264, 0.1349], ["Si", 0.8764, 0.8736, 0.1349], ["Si", 0.9999, 0.9986, 0.093], ["Si", 0.2526, 0.2491, 0.0879], ["Si", 0.0012, 0.4995, 0.0882], ["Si", 0.2517, 0.7471, 0.0921], ["Si", 0.4999, 0.9993, 0.0892], ["Si", 0.745, 0.2559, 0.0932], ["Si", 0.501, 0.4976, 0.0896], ["Si", 0.7533, 0.7457, 0.0875], ["Ge", 0.1186, 0.3647, 0.0403], ["Si", 0.383, 0.1288, 0.0422], ["Ge", 0.1202, 0.8699, 0.0487], ["Si", 0.3734, 0.621, 0.0468], ["Ge", 0.6264, 0.3739, 0.0425], ["Si", 0.8772, 0.1336, 0.0545], ["Ge", 0.6183, 0.8654, 0.0419], ["Si", 0.887, 0.6296, 0.04], ["Si", 0.9683, 0.2472, 0.0004], ["Ge", 0.2591, 0.9819, 0.0036], ["Si", 0.032, 0.7406, 0.9956], ["Ge", 0.2296, 0.5191, 0.9979], ["Si", 0.5287, 0.2294, 0.9966], ["Ge", 0.7453, 0.0235, 0.009], ["Si", 0.4619, 0.7604, 0.9998], ["Ge", 0.7811, 0.4775, 0.9965], ["O", 0.5168, 0.3722, 0.6837], ["O", 0.1295, 0.639, 0.9773], ["O", 0.3684, 0.272, 0.582], ["O", 0.5082, 0.6985, 0.8237], ["Hf", 0.3231, 0.033, 0.8982], ["O", 0.7617, 0.2591, 0.5048], ["O", 0.8548, 0.7586, 0.7871], ["O", 0.182, 0.8074, 0.7058], ["O", 0.717, 0.595, 0.5745], ["O", 0.2984, 0.7867, 0.7868], ["O", 0.4688, 0.0092, 0.9327], ["O", 0.8237, 0.1613, 0.6644], ["Hf", 0.4877, 0.1877, 0.7932], ["O", 0.2669, 0.343, 0.6738], ["Hf", 0.3544, 0.1103, 0.6066], ["O", 0.0207, 0.9336, 0.6059], ["Hf", 0.5864, 0.6285, 0.5342], ["Si", 0.1505, 0.4146, 0.6934], ["O", 0.0421, 0.247, 0.5614], ["Hf", 0.2109, 0.3627, 0.8017], ["O", 0.7462, 0.5299, 0.9418], ["Hf", 0.9946, 0.9972, 0.9256], ["O", 0.6262, 0.8307, 0.8912], ["O", 0.968, 0.7138, 0.6613], ["Hf", 0.4723, 0.519, 0.8103], ["O", 0.2013, 0.0065, 0.9487], ["O", 0.3598, 0.9394, 0.6554], ["O", 0.504, 0.7752, 0.5649], ["O", 0.6362, 0.2301, 0.6125], ["O", 0.6906, 0.6513, 0.7311], ["O", 0.4201, 0.6191, 0.7147], ["O", 0.0557, 0.6846, 0.8486], ["O", 0.8649, 0.0792, 0.5832], ["O", 0.3059, 0.5308, 0.7869], ["O", 0.6913, 0.1219, 0.8773], ["O", 0.318, 0.2051, 0.8954], ["O", 0.8667, 0.8808, 0.4658], ["Hf", 0.1347, 0.5453, 0.8883], ["Si", 0.8355, 0.5077, 0.8999], ["O", 0.6333, 0.1275, 0.9807], ["O", 0.6096, 0.0008, 0.6654], ["Hf", 0.5791, 0.8629, 0.6188], ["O", 0.6595, 0.8888, 0.8068], ["O", 0.0277, 0.9711, 0.6878], ["Hf", 0.0053, 0.8281, 0.7321], ["O", 0.4951, 0.6975, 0.9534], ["O", 0.601, 0.6983, 0.6492], ["O", 0.8743, 0.3483, 0.9812], ["O", 0.1355, 0.6173, 0.4655], ["Hf", 0.7729, 0.7989, 0.8508], ["Si", 0.7148, 0.3759, 0.7654], ["O", 0.1833, 0.5581, 0.6835], ["O", 0.2391, 0.4139, 0.8655], ["O", 0.4865, 0.9975, 0.5833], ["O", 0.9518, 0.5766, 0.5936], ["O", 0.0605, 0.4609, 0.826], ["Hf", 0.0447, 0.0742, 0.8202], ["Hf", 0.8793, 0.9819, 0.6454], ["Hf", 0.4527, 0.9979, 0.7086], ["Hf", 0.0028, 0.421, 0.5578], ["Hf", 0.8144, 0.2183, 0.8486], ["Hf", 0.7639, 0.2167, 0.5681], ["O", 0.265, 0.4717, 0.9426], ["O", 0.8837, 0.9091, 0.8761], ["O", 0.7628, 0.8498, 0.6162], ["Hf", 0.3804, 0.8912, 0.5351], ["O", 0.9005, 0.1509, 0.796], ["O", 0.482, 0.3054, 0.9548], ["O", 0.175, 0.1888, 0.8092], ["Hf", 0.7079, 0.8171, 0.7473], ["O", 0.2276, 0.2822, 0.5022], ["O", 0.4405, 0.5226, 0.5506], ["O", 0.6258, 0.1171, 0.4621], ["O", 0.5849, 0.5333, 0.4791], ["O", 0.0632, 0.6571, 0.7569], ["Hf", 0.8034, 0.6582, 0.6252], ["Hf", 0.9474, 0.5844, 0.802], ["Hf", 0.5786, 0.5607, 0.6941], ["O", 0.3537, 0.8551, 0.9894], ["O", 0.6873, 0.7471, 0.4969], ["Hf", 0.4538, 0.7081, 0.8905], ["O", 0.1984, 0.7639, 0.6114], ["O", 0.9995, 0.8316, 0.9559], ["O", 0.293, 0.7723, 0.4975], ["O", 0.6724, 0.2694, 0.8001], ["O", 0.9763, 0.4656, 0.497], ["O", 0.5263, 0.8552, 0.7386], ["Hf", 0.384, 0.368, 0.9037], ["O", 0.739, 0.3193, 0.7159], ["O", 0.8158, 0.6154, 0.861], ["O", 0.1684, 0.4832, 0.5771], ["O", 0.4595, 0.9682, 0.4876], ["O", 0.2672, 0.6791, 0.883], ["O", 0.8096, 0.3811, 0.8751], ["O", 0.0048, 0.1429, 0.9658], ["O", 0.4315, 0.338, 0.8287], ["Si", 0.3922, 0.2996, 0.6964], ["O", 0.3651, 0.8682, 0.8631], ["Hf", 0.17, 0.9141, 0.6486], ["O", 0.4757, 0.0582, 0.8384], ["Hf", 0.069, 0.0707, 0.5626], ["O", 0.2557, 0.0133, 0.5555], ["O", 0.0302, 0.0236, 0.5016], ["Hf", 0.3143, 0.4026, 0.5451], ["O", 0.591, 0.4616, 0.7632], ["O", 0.4239, 0.1684, 0.671], ["O", 0.3698, 0.2837, 0.7487], ["O", 0.8528, 0.3533, 0.5957], ["O", 0.3795, 0.0273, 0.7665], ["Hf", 0.4657, 0.8919, 0.8052], ["Hf", 0.6416, 0.0021, 0.9188], ["O", 0.0682, 0.9088, 0.7879], ["Hf", 0.2582, 0.6636, 0.7385], ["O", 0.1255, 0.3901, 0.7435], ["Hf", 0.6364, 0.1888, 0.6763], ["O", 0.9756, 0.5159, 0.9155], ["O", 0.5718, 0.1312, 0.7361], ["O", 0.832, 0.4548, 0.7788], ["O", 0.9635, 0.1347, 0.8773], ["O", 0.8301, 0.887, 0.7076], ["O", 0.3838, 0.3997, 0.4673], ["O", 0.7616, 0.5084, 0.6622], ["O", 0.476, 0.5257, 0.8782], ["O", 0.1405, 0.9653, 0.8703], ["Hf", 0.1027, 0.6267, 0.6276], ["O", 0.8021, 0.9875, 0.9546], ["Hf", 0.1856, 0.8076, 0.8387], ["Hf", 0.8569, 0.3534, 0.6617], ["O", 0.1828, 0.0931, 0.6268], ["O", 0.0292, 0.3928, 0.6639]]}, "definitions": "The barrier for holes is the channel's valence edge less the insulator's, and that for electrons is the insulator's conduction edge less the channel's. By our own rule, the glass's valence edge passes over one filled level for every 20 anions, which in oxides usually puts it 0.2 to 0.7 eV under the highest, and with nitrogen can put it further. Its conduction edge passes over up to as many empty levels that are spread over fewer than ten atoms.", "run_times": ["r²SCAN and HSE06 on the channel's crystal in our DFT code (8 atoms): 120 s on 16 vCPUs (Intel Xeon).", "melt, quench and vibrations of the glass with PET-MAD, 6 runs (99 atoms): 1,576 to 2,757 s each on 4 vCPUs (AMD EPYC).", "r²SCAN relaxation of the glass in our DFT code, 6 runs (99 atoms): 158 to 299 s each on 16 vCPUs (AMD EPYC, Intel Xeon).", "levels of the glass in our DFT code, once with HSE06 and twice with dielectric-dependent PBE0, 6 runs (99 atoms): 419 to 753 s each on 16 vCPUs (AMD EPYC, Intel Xeon).", "melt and quench of the insulator on the channel with PET-MAD, 10 runs (218 atoms): 478 to 1,137 s each on 16 vCPUs (AMD EPYC, Intel Xeon).", "r²SCAN relaxation of the stack in our DFT code, 10 runs (218 atoms): 146 to 485 s each on 16 vCPUs (AMD EPYC, Intel Xeon)."]}